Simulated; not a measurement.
{"formula": "Ba2Pt2InSn3", "space_group": "Cm", "property": "optical response and colour of a metal", "method": {"name": "r²SCAN", "program": "dft", "known_error": "In our tests on 21 metals, its reflectance near 633 nm missed the measured one by 4 percentage points in the median, but by 19 to 28 in copper, TiN and AuAl₂, and in an earlier test by 38 in VN."}, "notes": ["The spectrum is that of independent particles, without local fields or spin–orbit coupling. The free electrons' damping isn't calculated, but taken as 0.1 eV. The transitions between bands are smeared by 0.1 eV, and their lifetimes, which would smooth peaks and dips, are left out.", "A reflectance is a flat surface's at normal incidence, and the colour is that of its mirror reflection in daylight. They and ε are means over polarisations. The film is free-standing and has that mean ε, and the sunlight is AM1.5G. The sphere is far smaller than the wavelength, and a value for a range is a mean over photon energy.", "The lowest plasmon is taken as the first energy at which ε₁ rises through zero with an ε₂ under 2, or under 5 if that zero is sharp. The strongest peak of energy loss can lie far higher. Over 8 eV ε₁ often grazes zero, so the plasmon can be many eV wide, and another zero could have counted. Its energy hasn't been tested against measurement."], "values": {"unscreened_plasma_energy_of_free_electrons_eV": 3.96, "least_unscreened_plasma_energy_over_polarisations_eV": 3.21, "polarisation_of_plasmon_and_onset": "in the direction in which the crystal conducts best", "lowest_plasmon_eV": 11.23, "interband_onset_eV": null, "reflectance_percent": {"450 nm": 43, "550 nm": 44, "633 nm": 46, "650 nm": 46}, "permittivity_at_633_nm": {"ε1": 1.7, "ε2": 14}, "interband_ε2": {"0.5 eV": 49, "0.75 eV": 32, "1 eV": 19, "1.25 eV": 16, "1.5 eV": 13, "2 eV": 13, "3 eV": 12, "5 eV": 6.3}, "colour_CIELAB": {"L*": 72, "a*": 1, "b*": 1, "C*": 2}, "sunlight_absorbed_by_an_opaque_piece_percent": 48, "daylight_through_a_10_nm_film_percent": 33, "width_of_hyperbolic_range_eV": 0.0, "absorption_of_a_small_sphere_in_water_um2_per_um3": {"400 to 700 nm": 18, "700 to 1350 nm": 8.7}, "mean_interband_ε2_from_800_to_2500_nm": 24}, "structure": {"cell": {"a": 12.71, "b": 4.45, "c": 7.767, "beta": 90.18}, "sites": [["Ba", "2a", 0, 0, 0], ["Ba", "2a", 0.1062, 0, 0.5039], ["Pt", "2a", 0.2708, 0, 1.0012], ["Pt", "2a", 0.8335, 0, 0.5089], ["In", "2a", 0.3896, 0, 0.3063], ["Sn", "2a", 0.3882, 0, 0.699], ["Sn", "2a", 0.7172, 0, 0.8083], ["Sn", "2a", 0.7207, 0, 0.2027]], "relaxed_in": "r²SCAN", "starting_structure": "a calculated one from the Open Quantum Materials Database"}, "ground_state": {"method": "r²SCAN", "program": "dft", "energy_above_hull_meV_per_atom": 9, "magnetic_order": "none"}, "notes_on_the_results": {"notes": ["The free electrons' plasma energy is 3.96 eV (4.4 at 3° from c, 4.2 along b and 3.2 nearly perpendicular to the bc plane). The plasmon is given for light polarised in the direction in which the crystal conducts best. That polarisation's ε₁ first rises through zero at 1.54 eV, but with an ε₂ of 12 that is too damped to count as a plasmon. The lowest zero that is sharp, or has little loss, is the plasmon at 11.23 eV.", "For light polarised in the direction in which the crystal conducts best, the ε₂ of the transitions between bands is already over 1 at 0.3 eV, the lowest energy that is looked at, so no onset is given. A clear window, in which it stays under 1 just above the plasmon, is looked for only where the plasmon lies under 5 eV.", "At 633 nm, by axis, ε is −0.54 + 12i at 6° from a, 2.1 + 14i along b and 3.7 + 16i nearly perpendicular to the ab plane.", "The absorption of a small sphere of it in water has no strong, clear peak between 0.5 and 5 eV, but rises to 78 μm² per μm³ by 5 eV. The sphere's plasmon needs ε₁ near −3.5 and a small ε₂.", "From 2.86 eV to 6.16 eV, ε₁ is negative for one polarisation and positive for another, and that is the widest of several such stretches. But to count as hyperbolic it has to be larger in size than ε₂ in both, and no such range is 0.05 eV wide. Within that stretch it comes nearest at 4.76 eV, where ε is −3.1 + 5.6i along c and 2.2 + 6.4i along a."]}, "run_times": {"this_property": ["r²SCAN single point with independent-particle optics (8 atoms, 288 k-points, 144-point k-mesh for the optics, 138 bands, k·p interpolation between the k-points): 1.8 min on 4 vCPUs (AMD EPYC)."]}}